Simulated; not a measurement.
{"formula": "Sr4PbCl10", "space_group": "I4/m", "property": "effective masses", "method": {"name": "r²SCAN+rVV10 without spin–orbit coupling or phonons, as the bare bands' conductivity masses, averaged over each edge's carriers at 300 K", "program": "The DFT code and BoltzTraP2 26.3.1", "known_error": "Without spin–orbit coupling, masses in compounds of Tl, Pb, Bi, Po or At can be far off, and in our tests on two lead chalcogenides were about four times the measured ones or more."}, "notes": ["A carrier's mass is the harmonic mean over directions.", "The distance to the next band is the least at one k-point, among the states within 0.1 eV of the edge.", "Spin–orbit coupling on its heavy atoms can change the masses markedly.", "Coordinates of k are in the reciprocal axes of the conventional cell.", "The remaining notes are on the crystal's structure and ground state.", "Without spin–orbit coupling, the gap in r²SCAN+rVV10 of a halide of Tl or Pb is typically about 10% too narrow.", "With spin–orbit coupling a gap in r²SCAN+rVV10 is usually too narrow, so it needn't be nearer the real one than the gap without."], "values": {"electron_mass_mₑ": 1.8, "electron_masses_by_direction_mₑ": {"in the ab plane": 7.3, "along c": 0.72}, "electron_density_of_states_mass_mₑ": 4.8, "effective_density_of_conduction_states_at_300_K_per_cm3": 2.6e+20, "conduction_bottom_at": "zone-boundary point k = (0.5, 0.5, 0)", "distance_to_the_next_conduction_band_eV": 0.0, "hole_mass_mₑ": 2.9, "hole_masses_by_direction_mₑ": {"in the ab plane": 8.2, "along c": 1.3}, "hole_density_of_states_mass_mₑ": 4.5, "effective_density_of_valence_states_at_300_K_per_cm3": 2.4e+20, "valence_top_at": "zone-boundary point k = (0.5, 0.5, 0.5)", "distance_to_the_next_valence_band_eV": 0.07}, "structure": {"cell": {"a": 10.991, "c": 6.952}, "sites": [["Sr", "8h", 0.2, 0.4002, 0], ["Pb", "2a", 0, 0, 0], ["Cl", "4d", 0, 0.5, 0.25], ["Cl", "16i", 0.1002, 0.2002, 0.2502]], "relaxed_in": "r²SCAN+rVV10", "starting_structure": "a guess, made by putting other elements into another crystal's structure, and relaxing or resizing it with learned potentials"}, "ground_state": {"method": "r²SCAN+rVV10", "program": "dft", "energy_above_hull_meV_per_atom": 13, "magnetic_order": "none"}, "run_times": {"this_property": ["r²SCAN+rVV10 single point with band energies, 5 runs (15 atoms, 32 k-points): from 4 s (bands at 28 k-points) to 25 s (bands at 320 k-points) on 16 vCPUs, summing to 88 s.", "r²SCAN+rVV10 single point with band energies (15 atoms, 32 k-points, bands at 14 k-points): 20 s on 4 vCPUs (Intel Xeon).", "BoltzTraP2, band interpolation and Boltzmann transport (15 atoms, 11 bands, 454 irreducible k-points): 26 s on 4 vCPUs (AMD EPYC).", "Together these used 27 vCPU-minutes."]}}